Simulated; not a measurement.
{"formula": "FePt", "space_group": "P4/mmm", "property": "relaxed structure and ground state", "method": {"name": "B3LYP", "program": "dft", "in_general": "The crystal is relaxed with density functional theory in a plane-wave PAW code, using B3LYP, a hybrid functional that was fitted to molecules, with a fifth of exact exchange, with spin. DFT starts from a learned potential's guess (PET-MAD or PET-OMat) where that lies near the starting structure, and from the starting structure too where the guess goes far. A few collinear magnetic orders are tried wherever a moment survives, and the relaxation keeps the starting symmetry unless such an order lowers it. All this is at 0 K, for perfectly ordered crystals, without zero-point energy, spin–orbit coupling, a Hubbard U or long-range dispersion forces. Here r²SCAN relaxes each crystal first and searches its magnetic orders. B3LYP then relaxes it again on a coarser k-mesh, and its energy is corrected to the usual mesh by the change that r²SCAN shows between the two. In HSE06, where we tested it, that leaves an error of about 2 meV per atom in an insulator, and up to 20 in a metal. Where both functionals give a crystal no moments and a gap of over 0.15 eV, and r²SCAN shows that the coarser mesh displaces its structure, that is corrected in the same way.", "caveats": ["In a magnetic alloy or element, B3LYP has several states of the d orbitals, and one of lower symmetry may lie below this one. In our tests in HSE06 one did in four of eight such metals, by 0.04 to 0.21 eV per atom. Opposed spins can themselves lower the symmetry and reach such a state, so the difference between the two orders may be off by as much."]}, "notes": ["In a magnetic alloy or element, B3LYP has several states of the d orbitals, and one of lower symmetry may lie below this one. In our tests in HSE06 one did in four of eight such metals, by 0.04 to 0.21 eV per atom. Opposed spins can themselves lower the symmetry and reach such a state, so the difference between the two orders may be off by as much.", "B3LYP began from r²SCAN's result, and ran on a coarser k-mesh. Its energy is corrected to the usual mesh by the change that r²SCAN shows between the two, which in a metal leaves it uncertain by 5 to 20 meV per atom."], "values": {"volume_Å3_per_atom": 14.74, "density_g_per_cm3": 14.14, "formation_energy_eV_per_atom": -0.461, "band_gap_eV": 0.0, "magnetic_order": "ferromagnetic", "net_spin_moment_μB_per_formula_unit": 3.62, "largest_atomic_spin_moment_μB": 3.41}, "structure": {"cell": {"a": 2.788, "c": 3.791}, "sites": [["Fe", "1a", 0, 0, 0], ["Pt", "1d", 0.5, 0.5, 0.5]], "relaxed_in": "B3LYP", "starting_structure": "a measured one from the Crystallography Open Database", "before_relaxation": {"space_group": "P4/mmm", "cell": {"a": 2.722, "c": 3.7}, "sites": [["Fe", "1a", 0, 0, 0], ["Pt", "1d", 0.5, 0.5, 0.5]]}}, "measured": ["Measured at an unlisted temperature: a = 2.722 Å and c = 3.700 Å (Yuasa et al., Journal of the Physical Society of Japan 63, 3129, 1994; COD 1540807). The relaxed volume is 7.5% larger."], "notes_on_the_results": {"notes": ["Relaxed FePt: space group P4/mmm, 2 atoms in the primitive cell, 14.74 Å³ per atom, 14.14 g/cm³", "Neighbours: Fe has 8 Pt at 2.73 Å and 4 Fe at 2.79 Å [cuboctahedron]. Pt has 8 Fe at 2.73 Å and 4 Pt at 2.79 Å [cuboctahedron].", "Formation energy: −0.461 eV per atom, from ferromagnetic bcc Fe (space group Im-3m) and fcc Pt (space group Fm-3m, ferromagnetic in the lowest state that our search found in B3LYP, unlike the real metal).", "Magnetism: ferromagnetic, with a net moment of 3.62 μB per formula unit (μ₀M = 1.431 T). The moments within atomic spheres, whose radii are about 0.4 of each atom's shortest bond and so grow with it, are Fe 3.41, Pt 0.36 μB. r²SCAN searched the magnetic orders from ten collinear starts, and its best with opposed spins was then relaxed in B3LYP too. In B3LYP that lies 2.4 meV per Fe above parallel spins, give or take 40 on these k-meshes, which is too little to rank them. In r²SCAN itself, the best order with opposed spins lies 24 meV per Fe above parallel spins.", "r²SCAN had relaxed the crystal to 13.91 Å³ per atom.", "Band gap (B3LYP): none, so it is a metal."]}, "run_times": {"this_calculation": ["r²SCAN single point, 17 runs: from 3 s (2 atoms, 294 k-points, spin-polarised) to 48 s (8 atoms, 504 k-points, spin-polarised, light settings) on 4 vCPUs (Intel Xeon), summing to 5.6 min.", "r²SCAN single point (8 atoms, 484 k-points, spin-polarised, light settings): 3 s on one H100 GPU.", "r²SCAN relaxation, 4 runs (spin-polarised): from 43 s (2 atoms, 3,042 k-points, 5 steps) to 2.2 min (4 atoms, 640 k-points, 8 steps) on 4 vCPUs (Intel Xeon), summing to 5.0 min.", "r²SCAN relaxation, 3 runs (spin-polarised, 5 steps): from 25 s (2 atoms, 7,436 k-points) to 52 s (2 atoms, 7,776 k-points) on 16 vCPUs, summing to 1.9 min.", "B3LYP single point, 4 runs (spin-polarised): from 5.7 min to 11 min (both of those: 2 atoms, 1,944 k-points) on 16 vCPUs (AMD EPYC), summing to 32 min.", "B3LYP relaxation, 2 runs (spin-polarised, 5 steps): 11 min (2 atoms, 1,944 k-points) and 24 min (4 atoms, 972 k-points) on 16 vCPUs.", "Together these used 19 vCPU-hours and 3 s of an H100."]}}